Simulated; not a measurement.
{"formula": "Ir2PtZn4", "space_group": "Cmmm", "property": "Bader charges", "method": {"name": "r²SCAN, with Bader's analysis of the density", "program": "our DFT code", "known_error": "In our tests on over 100 crystals, our DFT code's and VASP's mean charges of an element differed by 0.01 e in the median, and by about 0.3 e at most, in perchlorates, where our DFT code's match a calculation with all the electrons."}, "notes": ["A Bader charge is not an oxidation state: in a salt it's usually smaller, and in an alloy it also counts how the atoms share the space.", "Our own script averages the atoms' charges, and gives any maximum of the density on a bond between two like atoms of a non-metal or metalloid to those atoms.", "Electrons between the atoms, as in an electride, count as an atom's unless the density has a maximum there.", "The values leave out spin–orbit coupling."], "structure": {"cell": {"a": 5.878, "b": 8.459, "c": 4.223}, "sites": [["Ir", "4i", 0, 0.2657, 0], ["Pt", "2c", 0.5, 0, 0.5], ["Zn", "4f", 0.25, 0.25, 0.5], ["Zn", "4g", 0.2169, 0, 0]], "relaxed_in": "r²SCAN", "starting_structure": "a calculated one from the Alexandria database"}, "values": {"mean_charges_e": {"Ir": -0.76, "Pt": -0.69, "Zn": 0.55}, "mean_basin_volumes_Å3": {"Ir": 19.1, "Pt": 19.3, "Zn": 11.9}}, "ground_state": {"method": "r²SCAN", "program": "our DFT code", "energy_above_hull_meV_per_atom": 44, "magnetic_order": "none"}, "run_times": {"this_property": ["Our DFT code, r²SCAN single point with Bader charges (7 atoms, 900 k-points): 28 s on 4 vCPUs (AMD EPYC)."]}}